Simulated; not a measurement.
{"series": "Te in place of Si at the dislocations of Si", "what_changes": "the dislocation", "about": "These values are gathered from the members' own records, and the series may have further members that aren't given here. A pair of members is compared in the methods that have both. The methods disagree on it if two put it in opposite orders, each by more than any stated margin, and it's otherwise too close to tell if one is within that margin. Signs are counted likewise. A percentage is null where the mean size is within the margin. Agreement between methods doesn't show that they're right.", "quantities": [{"quantity": "the binding energy at the best place found, with the Fermi level at mid-gap unless a note says otherwise, in eV (positive for attraction)", "methods_and_checks": ["Plane-wave PAW DFT, on periodic arrays of dislocations 1 to 4 nm apart. r²SCAN relaxed the structures, and the other methods are single points. This kind of calculation missed its small check against measurements. In Si, r²SCAN binds neutral O 44% and neutral B 90% more strongly than measured, and neutral Au 53% more weakly, though measurements average over sites. A weaker check of sites, mostly against images of nitride alloys, passed with 9 of 10: in eight cases in GaN, AlN and diamond (four from one experiment) r²SCAN puts the solute on the observed side of the core, as its size alone would, and in GaN it picks the dislocation that gathers more Al, but not the one that gathers more Mg. Binding energies in other hosts, and the charge levels, are unchecked."], "members": [{"member": "30° Shockley partial", "note": "Its charge is +1 at the core and +2 in the perfect crystal.", "r²SCAN": 0.55, "HSE06": 0.41, "dielectric-dependent r²SCAN hybrid": 0.52}, {"member": "90° Shockley partial (double period)", "note": "Its charge is +1 at the core and +2 in the perfect crystal.", "r²SCAN": 0.72, "HSE06": 0.58, "dielectric-dependent r²SCAN hybrid": 0.71}, {"member": "90° Shockley partial (single period)", "note": "Its charge is 0 at the core and +2 in the perfect crystal. Its record lists doubts.", "r²SCAN": 1.17, "HSE06": 0.99, "dielectric-dependent r²SCAN hybrid": 1.1}, {"member": "Frank partial of interstitial type", "note": "Its charge is +1 at the core and +2 in the perfect crystal.", "r²SCAN": 1.07, "HSE06": 0.91, "dielectric-dependent r²SCAN hybrid": 1.05}, {"member": "Frank partial of vacancy type", "note": "Its charge is 0 at the core and +2 in the perfect crystal.", "r²SCAN": 1.36, "HSE06": 1.22, "dielectric-dependent r²SCAN hybrid": 1.31}, {"member": "perfect 60° dislocation (glide set)", "note": "Its charge is +1 at the core and +2 in the perfect crystal. In r²SCAN the clean cell would itself take up charge at that Fermi level, so the neutral line isn't the true reference there.", "r²SCAN": 0.96, "HSE06": 0.8, "dielectric-dependent r²SCAN hybrid": 0.94}, {"member": "Lomer edge dislocation", "note": "Its charge is +1 at the core and +2 in the perfect crystal. Its record lists doubts.", "r²SCAN": 1.06, "HSE06": 0.88, "dielectric-dependent r²SCAN hybrid": 1.04}, {"member": "perfect screw dislocation (glide set)", "note": "Its charge is +1 at the core and +2 in the perfect crystal.", "r²SCAN": 0.91, "HSE06": 0.79, "dielectric-dependent r²SCAN hybrid": 0.91}], "agreement": {"margin": 0.03, "all methods": {"on_each_member's_sign": {"agree": 8, "disagree": 0}, "on_each_pair's_order": {"agree": 26, "disagree": 0, "too_close_to_tell": 2}}, "HSE06 against r²SCAN": {"on_each_member's_sign": {"agree": 8, "disagree": 0}, "on_each_pair's_order": {"agree": 26, "disagree": 0, "too_close_to_tell": 2}, "mean_difference": -0.153, "mean_absolute_difference_as_percent_of_the_mean_size": 15.6, "mean_absolute_difference_in_changes_between_members_as_percent_of_their_mean_size": 8.2}, "dielectric-dependent r²SCAN hybrid against r²SCAN": {"on_each_member's_sign": {"agree": 8, "disagree": 0}, "on_each_pair's_order": {"agree": 26, "disagree": 0, "too_close_to_tell": 2}, "mean_difference": -0.0275, "mean_absolute_difference_as_percent_of_the_mean_size": 2.8, "mean_absolute_difference_in_changes_between_members_as_percent_of_their_mean_size": 8.5}}}]}